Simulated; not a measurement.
{"formula": "Li2PuSe3", "space_group": "C2/m", "property": "band gap", "method": {"name": "HSE06, without phonons or spin–orbit coupling", "program": "dft", "known_error": "We have no test on such magnets, and in our tests on four magnetic dioxides of actinides HSE06 missed the measured gap by 0.3 eV on average."}, "notes": ["Whether the gap is direct is judged in the zone of the magnetic cell, which is twice as large as the crystal's primitive cell and folds its bands.", "Spin–orbit coupling, which is left out, splits a partly filled f shell, and may change this gap markedly.", "The remaining notes are on the crystal's structure and ground state.", "A partly filled 5f shell has several states in r²SCAN, and a calculation can end in one that is up to 0.1 eV per atom above the lowest, with another gap and another ranking of the magnetic orders.", "r²SCAN puts the filled 5f levels of plutonium too high and the empty ones too low, so the real gap may be much wider than r²SCAN's.", "r²SCAN can choose the wrong magnetic order, or give one to a crystal that really has none."], "caution": "The crystal's structure or ground state is in some doubt; see the notes after the results.", "structure": {"cell": {"a": 6.971, "b": 12.252, "c": 6.809, "beta": 110.22}, "sites": [["Li", "2a", 0, 0, 0], ["Li", "2d", 0, 0.5, 0.5], ["Li", "4g", 0, 0.3309, 0], ["Pu", "4h", 0, 0.166, 0.5], ["Se", "4i", 0.2424, 0, 0.7531], ["Se", "8j", 0.2488, 0.17, 0.2519]], "relaxed_in": "r²SCAN", "starting_structure": "a calculated one from the Open Quantum Materials Database"}, "values": {"band_gap_eV": 1.17, "gap_type": "indirect", "least_direct_gap_eV": 1.3, "band_gap_with_spin_orbit_eV": null}, "ground_state": {"method": "r²SCAN", "program": "dft", "energy_above_hull_meV_per_atom": 18, "band_gap_eV": 0.46, "band_gap_with_spin_orbit_eV": 0.38, "magnetic_order": "antiferromagnetic", "kind_of_order_is_decided_in_this_method": false}, "notes_on_the_results": {"notes": ["HSE06 with spin–orbit coupling isn't set up here for magnets. The change that the coupling makes in r²SCAN would leave a gap of 1.08 eV, but what it does to this partly filled shell there needn't hold in HSE06.", "The remaining notes are on the crystal's structure and ground state.", "The ground state's moments on plutonium are the spins alone, without the orbital moments that spin–orbit coupling brings. The real moments on plutonium, and their order, may be quite different, or they may vanish.", "The magnetic order is undecided, since the lowest states are too close to rank with confidence.", "The gap depends on the order: in r²SCAN and on the same k-points, another state, with a net moment of 4.0 μB per formula unit, has a gap that is 0.17 eV narrower.", "The ground state's band edges weren't searched for again with spin–orbit coupling, so its gap with that may be too wide."]}, "run_times": {"this_property": ["HSE06 single point with band energies, 2 runs (24 atoms, 18 k-points, bands at 6 k-points, spin-polarised): 21 to 25 min each on 32 vCPUs (Intel Xeon).", "PBEsol+U single point, 2 runs (24 atoms, 9 k-points, spin-polarised): 23 to 82 s each on 4 vCPUs (Intel Xeon).", "PBEsol+U single point (24 atoms, 9 k-points, spin-polarised): 2.2 min on 16 vCPUs (Intel Xeon).", "PBEsol+U search for the lowest filling of the orbitals (24 atoms, 9 k-points, spin-polarised, light settings): 11 min on 4 vCPUs (Intel Xeon).", "Together these used 26 vCPU-hours."]}}